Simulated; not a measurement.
{"formula": "Nb3Ni2Si", "space_group": "Fd-3m", "property": "relaxed structure and formation energy", "method": {"name": "r²SCAN", "program": "dft", "known_error": "On alloys and other crystals with few anions or none in our tests, it missed measured formation enthalpies by 0.05 eV per atom and volumes by 1.5% on average. Its competing phases and elements may have used one too. Put on one zero, their energies agreed within 0.13 meV per atom in nine of ten, but about one magnetic run in fifty ended in another state."}, "notes": ["A learned potential took the relaxation's first steps, and DFT finished it. No distortion of lower symmetry was looked for, except any that an order of spins or orbitals brings, so the crystal may be unstable against one.", "The hull is built from a list of measured and predicted phases of these elements, in the same method. Most of those were relaxed by a learned potential and then loosely by DFT, which in a few left the potential's cell as it was.", "In our tests the cohesive energies of 22 transition metals missed by 0.4 eV per atom on average, and a compound carries its elements' errors in proportion.", "The states at the Fermi level are averaged over about 0.1 eV.", "The formation energy is relative to bcc Nb, ferromagnetic fcc Ni and diamond Si.", "Our list of phases has no other structure of this formula, so none was compared."], "structure": {"origin_choice": 2, "cell": {"a": 11.153}, "sites": [["Nb", "48f", 0.4212, 0.125, 0.125], ["Ni", "32e", 0.2071, 0.2071, 0.2071], ["Si", "16c", 0, 0, 0]], "relaxed_in": "r²SCAN", "before_relaxation": {"source": "a calculated one from the Materials Project", "space_group": "Fd-3m", "origin_choice": 2, "cell": {"a": 11.215}, "sites": [["Nb", "48f", 0.4225, 0.125, 0.125], ["Ni", "32e", 0.2073, 0.2073, 0.2073], ["Si", "16c", 0, 0, 0]]}}, "values": {"formation_energy_eV_per_atom": -0.422, "energy_above_hull_meV_per_atom": 56, "cohesive_energy_eV_per_atom": 5.97, "band_gap_eV": 0.0, "states_at_fermi_level_per_eV_per_atom": 0.71, "unenhanced_sommerfeld_coefficient_mJ_per_K2_per_mol_of_atoms": 1.68, "density_g_per_cm3": 8.12, "volume_Å3_per_atom": 14.45, "magnetic_order": "none", "dimensions_of_bonding": 3, "is_polar": false, "nearest_neighbours_Å": {"Ni–Si": 2.41, "Nb–Ni": 2.68}, "neighbours": {"Nb": "4 Ni (2 at 2.68 and 2 at 2.72 Å), 2 Si at 2.75 Å and 8 Nb (4 at 2.88 and 4 at 3.21 Å)", "Ni": "3 Si at 2.41 Å, 3 Ni at 2.59 Å and 6 Nb (3 at 2.68 and 3 at 2.72 Å) [icosahedron]", "Si": "6 Ni at 2.41 Å and 6 Nb at 2.75 Å [icosahedron]"}, "shortest_distances_of_other_pairs_Å": {"Si–Si": 3.94}, "lowest_mixture_of_other_formulas": [{"formula": "Nb4NiSi", "space_group": "P4/nbm", "share_of_atoms": 0.556, "formation_energy_eV_per_atom": -0.446, "structure_is_from": "our own calculations"}, {"formula": "NbNi3", "space_group": "Pmmn", "share_of_atoms": 0.222, "formation_energy_eV_per_atom": -0.281, "structure_is_from": "the Materials Project"}, {"formula": "NbNiSi", "space_group": "Pnma", "share_of_atoms": 0.222, "formation_energy_eV_per_atom": -0.756, "structure_is_from": "the Materials Project"}], "energy_above_that_mixture_meV_per_atom": 56}, "notes_on_the_results": {"notes": ["The relaxed crystal is itself among the listed phases, one from the Materials Project, and the Materials Project or the COD lists a sample in its space group.", "No lower state came from starting with parallel or opposed spins."]}, "run_times": {"relaxation_and_ground_state": ["The learned potential PET-OMat, first guess at the structure, which DFT may not use (24 atoms): 23 s on 4 vCPUs (Intel Xeon).", "r²SCAN single point, 7 runs (24 atoms): from 12 s (5×5×5 k-mesh, light settings) to 39 s (5×5×5 k-mesh, spin-polarised, light settings) on 4 vCPUs (AMD EPYC), summing to 2.4 min.", "r²SCAN single point, 5 runs: from 10 s (24 atoms, 7×7×7 k-mesh) to 77 s (48 atoms, 64 k-points, spin-polarised, light settings) on 16 vCPUs (AMD EPYC), summing to 2.7 min.", "r²SCAN relaxation (24 atoms, 5×5×5 k-mesh, 4 steps): 13 s on 16 vCPUs (AMD EPYC).", "r²SCAN single point with band energies (24 atoms, 5×5×5 k-mesh, bands at 47 k-points): 11 s on 16 vCPUs (AMD EPYC).", "Together these used 61 vCPU-minutes."]}}